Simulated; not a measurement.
{"formula": "AlSnS2", "space_group": "C2/c", "property": "orbital make-up of the electronic states", "method": {"name": "r²SCAN+rVV10, with Löwdin's projections of the states", "program": "our DFT code", "known_error": "In our tests on 61 crystals, our DFT code and VASP agreed within 0.05 eV on a centre and 1 point on a share nine times in ten, but another choice of orbitals often changes a share by 10 to 60% of itself, and typically moves a centre by 0.1 eV, or by 0.3 for an early metal's d and 0.7 for a metal's p."}, "notes": ["Our DFT code projects the states on free atoms' orbitals, made orthogonal by Löwdin's method, and our own script averages over energy, so counts and shares are approximate.", "A shell's centre is the mean energy of the middle 80% of its filled states, over all its element's atoms, and its marks are the means around their 10% and 90% points. Its count includes its share of the bonds, so a formally empty shell has one too.", "Energies are from the valence-band top, and states are counted down to −17 eV. A shell may have gaps between its marks, so its centre is a mean and needn't be a level. Weight in a distant band can pull a mark far out, and the centre too.", "The shares of the highest filled and the lowest empty state are means over any states that are degenerate with them. Those within 0.3 eV can differ, since a flatter band nearby can outweigh that state.", "The rest of the states lies in shells that aren't named, such as most elements' outer s, or in no orbital, as between the atoms.", "These states are calculated without spin–orbit coupling, which would split Sn 5p."], "caution": "The crystal's structure or ground state is in some doubt; see the notes after the results.", "structure": {"cell": {"a": 10.112, "b": 10.195, "c": 15.135, "beta": 89.21}, "sites": [["Al", "8f", 0.1169, 0.2461, 0.1624], ["Al", "8f", 0.123, 0.0075, 0.8267], ["Sn", "8f", 0.072, 0.4269, 0.5625], ["Sn", "8f", 0.231, 0.3015, 0.3813], ["S", "4e", 0, 0.3808, 0.25], ["S", "4e", 0, 0.8548, 0.25], ["S", "8f", 0.0266, 0.136, 0.4232], ["S", "8f", 0.2436, 0.3821, 0.0781], ["S", "8f", 0.2465, 0.3815, 0.7608]], "relaxed_in": "r²SCAN+rVV10", "starting_structure": "a calculated one from the Alexandria database"}, "values": {"filled_shells": {"Al 3p": {"electrons_per_atom": 1.6, "centre_eV": null, "lower_mark_eV": null, "upper_mark_eV": -3.5}, "Sn 5s": {"electrons_per_atom": 1.7, "centre_eV": -6.55, "lower_mark_eV": -8.9, "upper_mark_eV": -2.3}, "Sn 5p": {"electrons_per_atom": 2.0, "centre_eV": -3.26, "lower_mark_eV": null, "upper_mark_eV": -0.5}, "S 3p": {"electrons_per_atom": 4.7, "centre_eV": -3.96, "lower_mark_eV": -6.7, "upper_mark_eV": -2.4}}, "shares_within_0.3_eV_of_the_valence_band_top_percent": {"Sn 5p": 61, "S 3p": 17, "Sn 5s": 14, "Al 3p": 2, "the rest": 6}, "shares_within_0.3_eV_of_the_conduction_band_bottom_percent": {"Sn 5p": 69, "S 3p": 12, "Sn 5s": 7, "Al 3p": 2, "the rest": 9}, "shares_of_the_highest_filled_state_percent": {"Sn 5p": 56, "S 3p": 22, "Sn 5s": 14, "Al 3p": 2, "the rest": 6}, "shares_of_the_lowest_empty_state_percent": {"Sn 5p": 68, "S 3p": 14, "Sn 5s": 5, "Al 3p": 2, "the rest": 11}}, "ground_state": {"method": "r²SCAN+rVV10", "program": "our DFT code", "energy_above_hull_meV_per_atom": 104, "magnetic_order": "none"}, "notes_on_the_results": {"notes": ["Part of Al 3p lies far down, among the s bands, which pull its lower mark down to −14.3 eV, and can pull its centre too, which comes out at −8.09 eV, so neither is given as a value.", "Part of Sn 5p lies far down, among the s bands, which pull its lower mark down to −9.2 eV, so that isn't given as a value.", "The remaining notes are on the crystal's structure and ground state.", "Started from a learned potential's guess instead, DFT relaxes the crystal into another form, with space group C2/c and 24.64 Å³ per atom, which is 26 meV per atom lower, and which the energy above the hull doesn't count.", "In r²SCAN+rVV10, a gap as narrow as this crystal's is often half the real one, or less."]}, "run_times": {"this_property": ["Our DFT code, r²SCAN+rVV10 single point with density of states (32 atoms, 48 k-points, 256-point k-mesh for the density of states): 2.4 min on 16 vCPUs (Intel Xeon)."]}}